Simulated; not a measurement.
{"series": "Ions by the loss of NH2 from ZrCp(NH2)ₙ, in the gas", "what_changes": "the number of NH2 ligands, n", "about": "These values are gathered from the members' own records, and the series may have further members that aren't given here. A pair of members is compared in the methods that have both. The methods disagree on it if two put it in opposite orders, each by more than any stated margin, and it's otherwise too close to tell if one is within that margin. Signs are counted likewise. A percentage is null where the mean size is within the margin. Agreement between methods doesn't show that they're right.", "quantities": [{"quantity": "the threshold at 0 K of dissociative attachment, with the electron on what is lost, in eV", "methods_and_checks": ["A threshold is the least energy that an electron has to bring for the parts at rest, with no barrier or resonance calculated, and a negative one means that the step gives out energy. Single points in PySCF, in a triple-zeta basis with diffuse functions (quadruple zeta for CCSD(T)), on ωB97X-D3(BJ) structures, with a shared spin–orbit shift and, unless the value is vertical, zero-point energy. A member may never have been made. Each ion has the lowest form that any start reached. Other isomers weren't searched for, and may lie lower. Thresholds of attachment aren't checked against measurements."], "members": [{"member": "e⁻ + ZrCp(NH2) → ZrCp + NH2⁻", "note": "The doublet of ZrCp lies too close to its quartet to be sure of its spin.", "ωB97M-V": 3.76, "PBE0-D3(BJ)": 3.68, "r²SCAN-D4": 3.68, "B2GP-PLYP-D3(BJ)": 3.88, "CCSD(T)": 3.78}, {"member": "e⁻ + ZrCp(NH2)2 → ZrCp(NH2) + NH2⁻", "ωB97M-V": 3.73, "PBE0-D3(BJ)": 3.66, "r²SCAN-D4": 3.61, "B2GP-PLYP-D3(BJ)": 3.72, "CCSD(T)": 3.67}, {"member": "e⁻ + ZrCp(NH2)3 → ZrCp(NH2)2 + NH2⁻", "ωB97M-V": 3.35, "PBE0-D3(BJ)": 3.35, "r²SCAN-D4": 3.32, "B2GP-PLYP-D3(BJ)": 3.41}], "agreement": {"margin": 0.05, "all methods": {"on_each_member's_sign": {"agree": 3, "disagree": 0}, "on_each_pair's_order": {"agree": 2, "disagree": 0, "too_close_to_tell": 1}}, "PBE0-D3(BJ) against ωB97M-V": {"on_each_member's_sign": {"agree": 3, "disagree": 0}, "on_each_pair's_order": {"agree": 2, "disagree": 0, "too_close_to_tell": 1}, "mean_difference": -0.05, "mean_absolute_difference_as_percent_of_the_mean_size": 1.4, "mean_absolute_difference_in_changes_between_members_as_percent_of_their_mean_size": 19.5}, "r²SCAN-D4 against ωB97M-V": {"on_each_member's_sign": {"agree": 3, "disagree": 0}, "on_each_pair's_order": {"agree": 2, "disagree": 0, "too_close_to_tell": 1}, "mean_difference": -0.0767, "mean_absolute_difference_as_percent_of_the_mean_size": 2.1, "mean_absolute_difference_in_changes_between_members_as_percent_of_their_mean_size": 22.0}, "B2GP-PLYP-D3(BJ) against ωB97M-V": {"on_each_member's_sign": {"agree": 3, "disagree": 0}, "on_each_pair's_order": {"agree": 2, "disagree": 0, "too_close_to_tell": 1}, "mean_difference": 0.0567, "mean_absolute_difference_as_percent_of_the_mean_size": 1.8, "mean_absolute_difference_in_changes_between_members_as_percent_of_their_mean_size": 31.7}, "CCSD(T) against ωB97M-V": {"on_each_member's_sign": {"agree": 2, "disagree": 0}, "on_each_pair's_order": {"agree": 0, "disagree": 0, "too_close_to_tell": 1}, "mean_difference": -0.02, "mean_absolute_difference_as_percent_of_the_mean_size": 1.1, "mean_absolute_difference_in_changes_between_members_as_percent_of_their_mean_size": null}}}, {"quantity": "the threshold at 0 K of dissociative ionisation, in eV", "methods_and_checks": ["A threshold is the least energy that an electron has to bring for the parts at rest, with no barrier or resonance calculated, and a negative one means that the step gives out energy. Single points in PySCF, in a triple-zeta basis with diffuse functions (quadruple zeta for CCSD(T)), on ωB97X-D3(BJ) structures, with a shared spin–orbit shift and, unless the value is vertical, zero-point energy. A member may never have been made. Each ion has the lowest form that any start reached. Other isomers weren't searched for, and may lie lower. The check that follows covers only the members that are marked as within it. On 16 measured thresholds of dissociative ionisation (of halomethanes, three hydrides and three carbonyls), ωB97M-V is off by a mean of 0.25 eV (2.1%), which passes the limit of 3% that was set beforehand, as do its trends."], "members": [{"member": "e⁻ + ZrCp(NH2) → ZrCp⁺ + NH2 + 2 e⁻", "ωB97M-V": 9.77, "PBE0-D3(BJ)": 9.7, "r²SCAN-D4": 9.71, "B2GP-PLYP-D3(BJ)": 9.85, "CCSD(T)": 9.94}, {"member": "e⁻ + ZrCp(NH2)2 → ZrCp(NH2)⁺ + NH2 + 2 e⁻", "ωB97M-V": 10.01, "PBE0-D3(BJ)": 9.91, "r²SCAN-D4": 9.96, "B2GP-PLYP-D3(BJ)": 10.09, "CCSD(T)": 10.19}, {"member": "e⁻ + ZrCp(NH2)3 → ZrCp(NH2)2⁺ + NH2 + 2 e⁻", "ωB97M-V": 9.62, "PBE0-D3(BJ)": 9.46, "r²SCAN-D4": 9.46, "B2GP-PLYP-D3(BJ)": 9.62}], "agreement": {"margin": 0.05, "all methods": {"on_each_member's_sign": {"agree": 3, "disagree": 0}, "on_each_pair's_order": {"agree": 3, "disagree": 0}}, "PBE0-D3(BJ) against ωB97M-V": {"on_each_member's_sign": {"agree": 3, "disagree": 0}, "on_each_pair's_order": {"agree": 3, "disagree": 0}, "mean_difference": -0.11, "mean_absolute_difference_as_percent_of_the_mean_size": 1.1, "mean_absolute_difference_in_changes_between_members_as_percent_of_their_mean_size": 23.1}, "r²SCAN-D4 against ωB97M-V": {"on_each_member's_sign": {"agree": 3, "disagree": 0}, "on_each_pair's_order": {"agree": 3, "disagree": 0}, "mean_difference": -0.09, "mean_absolute_difference_as_percent_of_the_mean_size": 0.9, "mean_absolute_difference_in_changes_between_members_as_percent_of_their_mean_size": 28.2}, "B2GP-PLYP-D3(BJ) against ωB97M-V": {"on_each_member's_sign": {"agree": 3, "disagree": 0}, "on_each_pair's_order": {"agree": 3, "disagree": 0}, "mean_difference": 0.0533, "mean_absolute_difference_as_percent_of_the_mean_size": 0.5, "mean_absolute_difference_in_changes_between_members_as_percent_of_their_mean_size": 20.5}, "CCSD(T) against ωB97M-V": {"on_each_member's_sign": {"agree": 2, "disagree": 0}, "on_each_pair's_order": {"agree": 1, "disagree": 0}, "mean_difference": 0.175, "mean_absolute_difference_as_percent_of_the_mean_size": 1.8, "mean_absolute_difference_in_changes_between_members_as_percent_of_their_mean_size": 4.2}}}, {"quantity": "the threshold at 0 K of dissociative attachment, with the electron on what remains, in eV", "methods_and_checks": ["A threshold is the least energy that an electron has to bring for the parts at rest, with no barrier or resonance calculated, and a negative one means that the step gives out energy. Single points in PySCF, in a triple-zeta basis with diffuse functions (quadruple zeta for CCSD(T)), on ωB97X-D3(BJ) structures, with a shared spin–orbit shift and, unless the value is vertical, zero-point energy. A member may never have been made. Each ion has the lowest form that any start reached. Other isomers weren't searched for, and may lie lower. Thresholds of attachment aren't checked against measurements."], "members": [{"member": "e⁻ + ZrCp(NH2) → ZrCp⁻ + NH2", "note": "In ωB97M-V, ZrCp⁻ is a mixture of spins (⟨S²⟩ is 2.20, against 2.00 for a pure triplet), and no energy is corrected for that.", "ωB97M-V": 3.78, "PBE0-D3(BJ)": 3.61, "r²SCAN-D4": 3.57, "B2GP-PLYP-D3(BJ)": 3.85, "CCSD(T)": 3.62}, {"member": "e⁻ + ZrCp(NH2)2 → ZrCp(NH2)⁻ + NH2", "note": "The methods disagree on the spin of ZrCp(NH2)⁻: the quartet is lower in PBE0-D3(BJ) and r²SCAN-D4, by up to 0.07 eV. The relaxed ZrCp(NH2)⁻ is taken as the doublet in every method. In the reference determinant of CCSD(T), ZrCp(NH2)⁻ is a mixture of spins (⟨S²⟩ is 0.99, against 0.75 for a pure doublet), which makes CCSD(T) and B2GP-PLYP-D3(BJ) less sure.", "ωB97M-V": 4.01, "PBE0-D3(BJ)": 3.92, "r²SCAN-D4": 3.79, "B2GP-PLYP-D3(BJ)": 4.14, "CCSD(T)": 3.89}], "agreement": {"margin": 0.05, "all methods": {"on_each_member's_sign": {"agree": 2, "disagree": 0}, "on_each_pair's_order": {"agree": 1, "disagree": 0}}, "PBE0-D3(BJ) against ωB97M-V": {"on_each_member's_sign": {"agree": 2, "disagree": 0}, "on_each_pair's_order": {"agree": 1, "disagree": 0}, "mean_difference": -0.13, "mean_absolute_difference_as_percent_of_the_mean_size": 3.3, "mean_absolute_difference_in_changes_between_members_as_percent_of_their_mean_size": 34.8}, "r²SCAN-D4 against ωB97M-V": {"on_each_member's_sign": {"agree": 2, "disagree": 0}, "on_each_pair's_order": {"agree": 1, "disagree": 0}, "mean_difference": -0.215, "mean_absolute_difference_as_percent_of_the_mean_size": 5.5, "mean_absolute_difference_in_changes_between_members_as_percent_of_their_mean_size": 4.3}, "B2GP-PLYP-D3(BJ) against ωB97M-V": {"on_each_member's_sign": {"agree": 2, "disagree": 0}, "on_each_pair's_order": {"agree": 1, "disagree": 0}, "mean_difference": 0.1, "mean_absolute_difference_as_percent_of_the_mean_size": 2.6, "mean_absolute_difference_in_changes_between_members_as_percent_of_their_mean_size": 26.1}, "CCSD(T) against ωB97M-V": {"on_each_member's_sign": {"agree": 2, "disagree": 0}, "on_each_pair's_order": {"agree": 1, "disagree": 0}, "mean_difference": -0.14, "mean_absolute_difference_as_percent_of_the_mean_size": 3.6, "mean_absolute_difference_in_changes_between_members_as_percent_of_their_mean_size": 17.4}}}]}